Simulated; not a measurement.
{"formula": "Ti2FeSb", "space_group": "P2_1/m", "property": "electric field gradients and quadrupole couplings", "method": {"name": "r²SCAN", "program": "dft", "known_error": "In our tests on 74 crystals, none a known magnet or with a U, 83 quadrupole couplings lay typically 10% from the measured ones, but small ones can be far off, and in four salts with nearly degenerate d orbitals Fe's Mössbauer splittings were mostly 1.6 to 3 times too large."}, "notes": ["The gradients are for atoms at rest. Vzz is the tensor's principal value of largest size. A coupling is the size of eQVzz/h, for the isotope's tabulated quadrupole moment Q (Stone, IAEA, INDC(NDS)-0833, 2021). A site's number counts its element's sites in the structure's order.", "Spin–orbit coupling is left out, which can move the gradients at and beside Sb. In our tests it moved some heavy elements' by next to nothing, and Bi's in Bi₂Se₃ by over half.", "The gradients are those of the magnetic state, whose order, uneven filling of the orbitals or slight distortion can give a site a gradient or an asymmetry that the structure's symmetry forbids. Where it makes a site's atoms differ, the largest is given. An NQR line leaves out the hyperfine field of that order, which would split it.", "The remaining notes are on the crystal's structure and ground state.", "r²SCAN puts the magnetic metals Cr, Fe and Co too low in energy beside many of their compounds, so one that has been made can seem unstable, most of all where that element is among its competing phases.", "r²SCAN can give a metal moments that are too large, or that the real one lacks, and can choose the wrong order."], "caution": "Some of these results are doubtful; see the notes after them.", "structure": {"cell": {"a": 5.563, "b": 4.338, "c": 6.477, "beta": 122.09}, "sites": [["Ti", "2e", 0.2137, 0.25, 0.3777], ["Ti", "2e", 0.7467, 0.25, 0.9002], ["Fe", "2e", 0.1349, 0.25, 0.8261], ["Sb", "2e", 0.6606, 0.25, 0.3011]], "relaxed_in": "r²SCAN", "starting_structure": "a guess, made by putting other elements into a structure that a learned potential had relaxed, and scaling its cell"}, "values": {"sites": {"Ti1": {"Vzz_1e21_V_per_m2": 3.25, "asymmetry": 0.67, "isotope": "49Ti", "quadrupole_coupling_size_MHz": 19.4, "highest_NQR_line_MHz": 3.96}, "Ti2": {"Vzz_1e21_V_per_m2": 0.67, "asymmetry": 0.88, "isotope": "49Ti", "quadrupole_coupling_size_MHz": 4.02, "highest_NQR_line_MHz": 0.79}, "Fe": {"Vzz_1e21_V_per_m2": -3.3, "asymmetry": 0.68}, "Sb": {"Vzz_1e21_V_per_m2": 9.43, "asymmetry": 0.15, "Vzz_axis": "towards a neighbouring Fe", "isotope": "121Sb", "quadrupole_coupling_size_MHz": 124, "highest_NQR_line_MHz": 37.0}}}, "ground_state": {"method": "r²SCAN", "program": "dft", "energy_above_hull_meV_per_atom": 137, "magnetic_order": "antiferromagnetic"}, "notes_on_the_results": {"notes": ["By Löwdin's projections, Sb's p orbital along the axis of Vzz holds 1.29 electrons, and the two across it 1.33 each on average. These counts move charge from anions to cations, so they compare only between sites with like neighbours, and to about 0.03 electron. In our tests an imbalance of under 0.2 electron followed the gradient poorly.", "At Ti1, Ti2 and Fe, a coarser mesh of k-points may change the gradient by up to a quarter, or by 0.04 × 10²¹ V/m² where it is small.", "Where the asymmetry is near 1, Vzz's sign and axis say little.", "The remaining notes are on the crystal's structure and ground state.", "The crystal's relaxation moved far from the starting structure.", "In its magnetic order, a distortion strains the crystal by up to 0.3% and shifts atoms by up to 0.03 Å, which is averaged out in the structure that is given."]}, "run_times": {"this_property": ["r²SCAN single point with electric field gradients, 2 runs (16 atoms, spin-polarised): 87 s (378 k-points) and 2.9 min (768 k-points) on 16 vCPUs (AMD EPYC).", "r²SCAN single point (16 atoms, 378 k-points, spin-polarised): 2.8 min on 16 vCPUs (AMD EPYC).", "Together these used 1.9 vCPU-hours."]}}